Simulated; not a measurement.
{"material": "amorphous SiO₂/largely crystalline HfO₂ with an oxide layer of 50% Lu and 50% Pm", "family": "dipole layers between amorphous silica and largely crystalline hafnia", "design": {"dopant": "Lu", "codopant": "Pm", "share": 50}, "added_cations_1e14_per_cm2": {"Lu": 3.63, "Pm": 3.63}, "method": "Learned potentials made this structure. NEP89 quenched the two films, and PET-MAD relaxed them, and then, with every mass set to 25 u, melted the middle of the stack at 5000 K, held it at 3200 K for 4.5 ps, cooled it to 1400 K in 9 ps and then to 100 K, and relaxed it. r²SCAN in our DFT code at 500 eV (PAW, Γ point, dipole correction) then relaxed it for up to 12 steps, towards 0.12 eV/Å. Atoms tagged 0 stayed where the potentials put them, and those tagged 2 moved as one body. The undoped stacks' and crystalline oxides' values were calculated beforehand in our DFT code, with the same PAW files. A threshold shift is the vacuum step of a blank, which is the same stack with a layer of HfO₂, less this stack's. The learned potential is poor for open 4f shells, so it melted La in place of Pm, and only the DFT relaxation tells the two apart. There Pm is trivalent, with its 4f electrons held in the core, so their levels are left out of the gap.", "check_against_measurements": "This method missed its check: for six elements, differences between mean shifts were 0.32 V off, where 0.25 was allowed and predicting no change gives 0.44. That supports a large change's direction, and not its size. The other quantities are unchecked. No measured shift was compared for Lu. No measured shift was compared for Pm.", "limits": "There is no silicon channel, gate metal or fixed charge, and the layer was put at the interface by hand. The potentials have no explicit long-range electrostatics. PET-MAD's energies favour large dipoles more than r²SCAN's do, so it probably exaggerates differences between layers. The slab's free faces can set its gap. The melt's height is fixed by an assumed volume for each oxide, which the added thickness mostly repeats.", "note": "This is one small glass. Its step scatters from glass to glass by 0.6 to 1.2 V, depending on the layer, so only the mean of many is a prediction. A state's shares are as our DFT code divides it among the atoms, and another division would give other shares.", "caution": "Some of these results are doubtful; see the notes after them.", "zero_of_the_shifts": "The blank only adds HfO₂ to HfO₂, which should shift nothing, yet its vacuum step lies 0.26 ± 0.05 V from that of the stack with no layer, for an unknown cause. So the zero of these shifts is unsure by about that much, and those from the blank were mostly more negative than the measured ones.", "threshold_shift_of_all_cells_V": {"mean": -0.48, "standard_error": 0.073, "cells": 127, "mean_from_the_stack_with_no_layer": -0.215}, "r2SCAN": {"vacuum_step_hafnia_less_silica_eV": -2.455, "slab_gap_eV": 3.441, "highest_filled_state_shares": {"Si": 0.04, "O": 0.92, "Hf": 0.0, "Pm": 0.01, "Lu": 0.03}, "lowest_empty_state_shares": {"Si": 0.0, "O": 0.4, "Hf": 0.6, "Pm": 0.0, "Lu": 0.0}, "threshold_shift_V": 0.839, "largest_force_left_eV_per_angstrom": 0.427, "dopants": {"Lu": {"effective_coordination_number": 5.67, "oxygen_bond_angstrom": 2.194, "share_of_its_oxygens_on_Si": 0.22, "share_of_its_oxygens_on_Hf": 0.74}, "Pm": {"effective_coordination_number": 5.16, "oxygen_bond_angstrom": 2.368, "share_of_its_oxygens_on_Si": 0.53, "share_of_its_oxygens_on_Hf": 0.47}}, "Si_O_Si_bridges": 43, "oxygens_on_one_Si": 10, "O_O_bonds": 0}, "structure_from_the_learned_potentials": {"cell_angstrom": [10.5, 10.5, 29.0], "elements": "Si O Si O O O O O O Si O O O O Si Si O Si O Si O O O O Si O Si Si O O Si O O Si Si Si O O O Si O Si O O O Si Si Si Si O O O O O O O O O O O Si Si O O Si O O Si O O O O Hf O O O O O O O O O O O Hf Hf Hf O Hf O O O O O Hf Hf O O Hf O Hf O O O Hf O O O O Hf Hf O O Hf O O O O Hf Hf O O Hf Hf O O Hf O O Hf O O O Hf Hf O O O Hf O Hf O Hf O O O O Pm O Pm Pm Lu O Lu O O O O O Lu O Pm O Lu", "tags": "11101010110010101110000110000110000010011010110111100110111000100001110011112122211211121222111221212222121122212221211121121112211112211221222211111111111111111111", "positions_angstrom": [[6.561, 9.373, 10.843], [0.261, 0.793, 10.311], [2.744, 8.519, 11.538], [9.895, 1.526, 6.099], [6.059, 3.274, 12.27], [2.95, 8.216, 5.377], [3.893, 8.073, 12.538], [3.954, 6.67, 8.802], [7.889, 1.49, 12.445], [0.539, 0.111, 11.76], [7.539, 0.433, 5.33], [5.524, 9.154, 5.302], [1.578, 7.384, 11.549], [8.316, 4.594, 7.742], [8.882, 8.866, 13.061], [4.426, 3.384, 8.625], [3.416, 4.789, 11.699], [7.264, 4.246, 8.961], [3.579, 2.394, 12.643], [0.412, 2.685, 6.642], [1.203, 8.597, 7.288], [1.874, 0.763, 8.266], [1.94, 2.366, 6.226], [7.507, 5.456, 10.014], [8.308, 5.474, 11.453], [10.326, 4.081, 6.077], [7.068, 9.426, 5.772], [8.041, 10.284, 8.372], [0.317, 2.795, 8.271], [5.77, 8.296, 9.882], [3.266, 3.271, 11.228], [9.375, 7.399, 7.322], [2.1, 6.208, 6.871], [9.219, 7.242, 5.705], [4.06, 9.236, 6.031], [2.875, 1.327, 7.076], [0.582, 1.17, 12.979], [3.12, 4.274, 8.296], [8.546, 5.795, 5.38], [7.49, 2.788, 11.589], [7.513, 8.762, 12.084], [1.636, 7.568, 6.098], [7.263, 6.069, 12.505], [5.764, 4.244, 8.271], [7.381, 2.904, 9.94], [4.982, 2.828, 13.416], [8.265, 1.59, 6.207], [4.356, 8.217, 9.05], [0.551, 6.808, 10.45], [4.446, 2.92, 10.158], [7.632, 10.136, 9.89], [0.289, 7.352, 5.172], [3.415, 0.221, 6.032], [9.793, 6.115, 11.198], [3.212, 8.831, 10.007], [9.588, 9.929, 8.036], [8.629, 3.925, 11.931], [5.577, 10.333, 11.634], [10.031, 9.39, 12.049], [7.849, 1.303, 7.786], [10.303, 8.498, 8.086], [2.657, 5.803, 8.346], [1.403, 5.905, 9.394], [7.112, 9.356, 7.404], [8.732, 4.411, 6.198], [4.313, 8.902, 7.583], [8.168, 8.371, 5.171], [1.109, 1.794, 9.334], [2.055, 9.965, 11.965], [10.465, 8.064, 9.61], [4.19, 2.051, 7.722], [7.878, 3.098, 5.706], [5.652, 2.611, 19.797], [8.688, 4.327, 15.165], [1.704, 8.913, 14.917], [0.174, 2.351, 19.168], [0.703, 4.31, 23.828], [5.655, 1.708, 17.969], [4.205, 4.31, 23.828], [0.704, 9.559, 23.829], [9.456, 1.901, 21.819], [5.658, 7.01, 18.244], [7.759, 7.649, 19.583], [7.705, 9.558, 23.828], [9.292, 3.613, 19.958], [5.562, 8.162, 16.41], [5.708, 8.074, 19.936], [4.206, 9.559, 23.829], [2.009, 8.526, 19.85], [5.956, 9.876, 22.009], [5.953, 1.903, 21.819], [9.456, 9.876, 22.008], [7.706, 10.354, 20.238], [6.059, 8.542, 14.617], [7.527, 0.586, 18.208], [2.454, 8.408, 23.4], [4.202, 7.118, 23.766], [9.282, 9.996, 18.188], [9.456, 3.159, 23.401], [6.175, 9.534, 17.99], [4.205, 5.744, 22.298], [7.707, 4.309, 23.829], [7.707, 7.117, 23.769], [4.206, 1.869, 23.776], [9.304, 9.018, 19.945], [2.455, 4.628, 22.01], [1.93, 9.41, 17.969], [0.483, 6.63, 16.339], [9.456, 4.623, 22.006], [5.955, 3.158, 23.402], [9.456, 8.408, 23.4], [0.663, 4.644, 20.228], [0.705, 7.117, 23.773], [4.206, 0.497, 22.303], [2.449, 7.154, 21.815], [2.342, 4.422, 18.098], [0.706, 1.868, 23.775], [4.441, 6.339, 20.237], [9.216, 6.237, 15.366], [2.128, 3.088, 19.602], [2.457, 1.906, 21.821], [2.532, 1.611, 18.356], [2.349, 7.994, 16.463], [2.455, 3.16, 23.404], [7.723, 2.371, 19.41], [0.67, 10.07, 20.23], [4.075, 5.538, 18.451], [5.956, 4.626, 22.011], [5.956, 7.152, 21.817], [7.502, 5.907, 18.478], [3.979, 9.412, 16.394], [4.977, 4.107, 14.424], [7.728, 5.03, 20.294], [7.706, 0.494, 22.302], [0.705, 5.746, 22.299], [9.207, 4.794, 18.22], [7.731, 6.753, 16.576], [7.705, 1.867, 23.771], [0.707, 0.496, 22.302], [1.937, 2.684, 10.444], [7.707, 5.743, 22.3], [9.458, 7.151, 21.817], [5.955, 8.409, 23.399], [2.456, 9.88, 22.012], [3.997, 9.055, 19.789], [8.013, 1.518, 16.489], [4.022, 6.755, 16.291], [5.021, 6.1, 12.834], [5.406, 1.569, 14.372], [2.424, 0.376, 14.35], [9.423, 1.821, 14.439], [6.462, 10.354, 13.525], [4.078, 3.828, 19.808], [0.631, 0.689, 17.826], [4.464, 1.046, 20.215], [2.531, 6.989, 18.488], [0.22, 7.564, 19.51], [9.228, 7.496, 13.848], [8.544, 10.046, 14.13], [4.086, 0.156, 18.259], [0.774, 1.199, 15.778], [6.599, 3.331, 16.093], [5.983, 4.516, 18.06], [0.673, 5.794, 18.332]]}, "structure_after_r2SCAN": {"cell_angstrom": [10.5, 10.5, 29.0], "elements": "Si O Si O O O O O O Si O O O O Si Si O Si O Si O O O O Si O Si Si O O Si O O Si Si Si O O O Si O Si O O O Si Si Si Si O O O O O O O O O O O Si Si O O Si O O Si O O O O Hf O O O O O O O O O O O Hf Hf Hf O Hf O O O O O Hf Hf O O Hf O Hf O O O Hf O O O O Hf Hf O O Hf O O O O Hf Hf O O Hf Hf O O Hf O O Hf O O O Hf Hf O O O Hf O Hf O Hf O O O O Pm O Pm Pm Lu O Lu O O O O O Lu O Pm O Lu", "tags": "11101010110010101110000110000110000010011010110111100110111000100001110011112122211211121222111221212222121122212221211121121112211112211221222211111111111111111111", "positions_angstrom": [[6.412, 9.477, 10.8], [0.176, 0.817, 10.182], [2.643, 8.587, 11.519], [9.895, 1.526, 6.099], [6.012, 3.52, 12.086], [2.95, 8.216, 5.377], [3.841, 8.055, 12.428], [3.954, 6.67, 8.802], [7.661, 1.524, 12.282], [0.4, 0.196, 11.65], [7.539, 0.433, 5.33], [5.524, 9.154, 5.302], [1.483, 7.446, 11.58], [8.316, 4.594, 7.742], [8.707, 9.103, 12.954], [4.426, 3.384, 8.625], [3.436, 4.868, 11.479], [7.252, 4.295, 8.943], [3.542, 2.565, 12.626], [0.412, 2.685, 6.642], [1.203, 8.597, 7.288], [1.874, 0.763, 8.266], [1.94, 2.366, 6.226], [7.406, 5.461, 10.117], [8.359, 5.432, 11.485], [10.326, 4.081, 6.077], [7.068, 9.426, 5.772], [8.041, 10.284, 8.372], [0.317, 2.795, 8.271], [5.658, 8.303, 9.925], [3.23, 3.315, 11.142], [9.375, 7.399, 7.322], [2.1, 6.208, 6.871], [9.219, 7.242, 5.705], [4.06, 9.236, 6.031], [2.875, 1.327, 7.076], [0.352, 1.352, 12.766], [3.12, 4.274, 8.296], [8.546, 5.795, 5.38], [7.392, 2.841, 11.452], [7.287, 8.862, 12.072], [1.636, 7.568, 6.098], [7.501, 6.012, 12.739], [5.764, 4.244, 8.271], [7.37, 2.918, 9.828], [4.954, 3.144, 13.284], [8.265, 1.59, 6.207], [4.272, 8.237, 9.046], [0.546, 6.814, 10.443], [4.426, 2.865, 10.137], [7.544, 10.153, 9.865], [0.289, 7.352, 5.172], [3.415, 0.221, 6.032], [9.822, 6.038, 11.163], [3.087, 8.838, 9.961], [9.588, 9.929, 8.036], [8.635, 3.85, 11.842], [5.393, 10.465, 11.508], [9.803, 9.56, 11.866], [7.849, 1.303, 7.786], [10.303, 8.498, 8.086], [2.657, 5.803, 8.346], [1.422, 5.922, 9.406], [7.112, 9.356, 7.404], [8.732, 4.411, 6.198], [4.313, 8.902, 7.583], [8.168, 8.371, 5.171], [1.098, 1.8, 9.3], [1.927, 10.049, 11.903], [10.43, 8.049, 9.607], [4.19, 2.051, 7.722], [7.878, 3.098, 5.706], [5.012, 3.095, 19.313], [8.459, 4.241, 14.787], [1.118, 9.225, 14.453], [-0.502, 2.657, 18.842], [0.01, 4.843, 23.403], [5.073, 2.053, 17.539], [3.512, 4.843, 23.403], [0.011, 10.092, 23.403], [8.763, 2.434, 21.394], [5.02, 7.333, 17.733], [7.082, 7.968, 19.139], [7.012, 10.091, 23.402], [8.633, 3.957, 19.6], [4.688, 8.614, 16.068], [5.045, 8.484, 19.423], [3.513, 10.091, 23.403], [1.321, 8.884, 19.362], [5.262, 10.409, 21.583], [5.26, 2.436, 21.394], [8.763, 10.408, 21.582], [7.019, 10.666, 19.848], [5.729, 8.921, 14.559], [6.891, 0.907, 17.866], [1.761, 8.941, 22.974], [3.508, 7.651, 23.341], [8.584, 10.211, 17.816], [8.763, 3.692, 22.976], [5.449, 9.859, 17.68], [3.512, 6.276, 21.873], [7.014, 4.842, 23.404], [7.014, 7.65, 23.344], [3.513, 2.402, 23.35], [8.639, 9.334, 19.586], [1.762, 5.161, 21.585], [1.129, 9.669, 17.483], [-0.178, 6.846, 15.949], [8.763, 5.156, 21.581], [5.262, 3.691, 22.977], [8.763, 8.941, 22.974], [-0.0, 4.944, 19.85], [0.012, 7.65, 23.347], [3.513, 1.029, 21.878], [1.756, 7.687, 21.39], [1.668, 4.742, 17.661], [0.013, 2.401, 23.349], [3.808, 6.78, 19.784], [8.634, 6.231, 14.799], [1.472, 3.412, 19.187], [1.764, 2.439, 21.395], [1.804, 1.912, 17.975], [1.438, 8.212, 16.0], [1.762, 3.693, 22.978], [7.066, 2.69, 19.056], [-0.024, 10.401, 19.817], [3.382, 5.895, 18.026], [5.263, 5.159, 21.585], [5.263, 7.684, 21.391], [6.83, 6.216, 18.065], [3.287, 9.978, 15.958], [4.919, 4.527, 14.133], [7.022, 5.356, 19.89], [7.013, 1.026, 21.876], [0.012, 6.278, 21.874], [8.536, 5.054, 17.856], [7.099, 6.39, 16.015], [7.012, 2.4, 23.345], [0.014, 1.029, 21.877], [1.903, 2.69, 10.427], [7.014, 6.276, 21.874], [8.765, 7.684, 21.392], [5.262, 8.942, 22.973], [1.763, 10.413, 21.586], [3.299, 9.463, 19.333], [7.741, 1.839, 16.312], [3.201, 7.169, 15.929], [5.07, 6.176, 12.365], [5.505, 2.009, 14.304], [2.021, 0.682, 14.212], [9.13, 2.039, 14.166], [6.265, 10.626, 13.422], [3.373, 4.26, 19.424], [-0.118, 1.004, 17.448], [3.775, 1.556, 19.796], [1.832, 7.286, 18.141], [-0.463, 7.848, 19.163], [9.13, 7.76, 13.669], [8.341, 10.271, 14.019], [3.438, 0.599, 17.878], [0.388, 1.519, 15.486], [6.433, 3.704, 15.894], [5.332, 4.784, 17.76], [-0.011, 6.078, 17.963]]}, "notes_on_the_results": {"known_limit": "Where our DFT code holds a lanthanide's 4f shell in the core, it uses pslibrary's PAW files with an added f projector. That projector was set by agreement with VASP, so a repeat in VASP isn't wholly independent. "}, "run_times": ["melt and quench of 2 cells with the learned potential PET-MAD, 64 runs (164 atoms): 2,799 to 5,466 s each on 4 vCPUs (AMD EPYC, Intel Xeon).", "r²SCAN relaxation in our DFT code, 128 runs (164 atoms): 192 to 1,588 s each on 16 vCPUs (AMD EPYC, Intel Xeon).", "HSE06 single point in our DFT code, 4 runs (164 atoms): 889 to 1,066 s each on 16 vCPUs (Intel Xeon)."]}